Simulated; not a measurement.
{"formula": "ZnBe2S3", "space_group": "Fdd2", "property": "Seebeck coefficient against doping and temperature", "of": {"carriers": "holes"}, "method": {"name": "Boltzmann equation at a constant relaxation time, on r²SCAN's bands with spin–orbit coupling", "program": "The DFT code and BoltzTraP2 26.3.1", "known_error": "In our only tests with gaps over 1 eV in r²SCAN, on three oxides and TiCoSb, whose gaps reach 2.2 eV, it fell short of all 14 measured coefficients, typically by a third. Our checks add no k-points between the lines that a note describes, so a value can occasionally be off by several times what they show, above all where many bands cross near an edge, as in a supercell."}, "notes": ["Each mass is that of one parabolic band with as many holes and the same conductivity or Seebeck coefficient.", "The values without an axis are for grains of all orientations side by side.", "While one sign of carrier conducts, the coefficient depends on how the relaxation time changes with energy, and not on its length. The second set of values has scattering in proportion to the density of states, which in doped crystals missed measurements by more, nearly always falling short, and sometimes had the wrong sign.", "Doping only moves the Fermi level in the static crystal's bands, which is crude at 10²¹ per cm³. Phonon drag and polarons are left out, and whether the crystal can be so doped or so heated isn't calculated.", "The remaining notes are on the crystal's structure and ground state.", "The gap in r²SCAN is typically 20 to 30% too narrow, by our tests."], "caution": "Some of these results are doubtful; see the notes after them.", "structure": {"cell": {"a": 7.148, "b": 21.424, "c": 10.031}, "sites": [["Zn", "16b", 0.0017, 0.1696, 0], ["Be", "8a", 0, 0, 0.0005], ["Be", "8a", 0, 0, 0.4999], ["Be", "16b", 0.0009, 0.1656, 0.4991], ["S", "16b", 0.0018, 0.2576, 0.1332], ["S", "16b", 0.0161, 0.4212, 0.6233], ["S", "16b", 0.0162, 0.0825, 0.6174]], "relaxed_in": "r²SCAN", "starting_structure": "a calculated one from the Alexandria database"}, "values": {"net_doping_per_cm3": [1e+18, 1e+19, 1e+20, 1e+21], "seebeck_coefficient_microvolt_per_K": {"300 K": [563, 368, 194, 67], "600 K": [680, 482, 289, 122], "900 K": [737, 539, 343, 160]}, "seebeck_coefficient_with_scattering_by_density_of_states_microvolt_per_K": {"300 K": [458, 267, 116, 41], "600 K": [592, 395, 212, 77], "900 K": [663, 465, 272, 109]}, "seebeck_coefficient_by_axis_microvolt_per_K": {"a": {"300 K": [550, 356, 184, 65], "600 K": [670, 472, 281, 116], "900 K": [727, 529, 333, 151]}, "b": {"300 K": [594, 398, 214, 66], "600 K": [696, 498, 303, 130], "900 K": [752, 554, 357, 173]}, "c": {"300 K": [566, 371, 195, 70], "600 K": [682, 485, 292, 124], "900 K": [740, 542, 345, 162]}}, "conductivity_over_relaxation_time_1e18_per_ohm_m_s": {"300 K": [0.033, 0.33, 3.2, 29], "600 K": [0.03, 0.3, 3.0, 28], "900 K": [0.028, 0.28, 2.8, 27]}, "conductivity_over_relaxation_time_by_axis_1e18_per_ohm_m_s": {"a": {"300 K": [0.049, 0.48, 4.5, 38], "600 K": [0.041, 0.41, 4.0, 36], "900 K": [0.037, 0.37, 3.7, 33]}, "b": {"300 K": [0.017, 0.17, 1.8, 19], "600 K": [0.019, 0.19, 1.9, 19], "900 K": [0.019, 0.19, 1.9, 19]}, "c": {"300 K": [0.033, 0.33, 3.2, 30], "600 K": [0.031, 0.31, 3.1, 29], "900 K": [0.029, 0.29, 2.9, 28]}}, "fermi_level_below_the_valence_band_top_eV": {"300 K": [-0.09, -0.03, 0.04, 0.18], "600 K": [-0.26, -0.14, -0.01, 0.17], "900 K": [-0.45, -0.27, -0.09, 0.14]}, "conductivity_mass_in_electron_masses": {"300 K": [0.86, 0.86, 0.89, 0.97], "600 K": [0.93, 0.93, 0.94, 1.0], "900 K": [0.99, 0.99, 1.0, 1.1]}, "seebeck_mass_in_electron_masses": {"300 K": [1.7, 1.7, 2.0, 2.3], "600 K": [2.1, 2.1, 2.2, 2.3], "900 K": [2.2, 2.2, 2.2, 2.2]}, "highest_power_factor_over_relaxation_time_1e10_W_per_m_K2_s": {"300 K": 15, "600 K": 42, "900 K": 68}, "doping_at_that_power_factor_per_cm3": {"300 K": 4e+20, "600 K": 8e+20, "900 K": 1e+21}, "seebeck_coefficient_at_that_power_factor_microvolt_per_K": {"300 K": 108, "600 K": 136, "900 K": 160}, "gap_of_these_bands_eV": 3.53}, "ground_state": {"method": "r²SCAN", "program": "dft", "energy_above_hull_meV_per_atom": 19, "magnetic_order": "none"}, "notes_on_the_results": {"notes": ["The bands have a gap of 3.53 eV, against a gap of 3.55 eV without spin–orbit coupling.", "Within 0.3 eV of their top, the valence bands have maxima at Γ (one valley), at Γ (one valley, 0.03 eV lower), at the zone-boundary point k = (0, 1, 0) (one valley, 0.09 eV lower), at Γ (one valley, 0.10 eV lower) and further off at other points. Here k is in the reciprocal axes of the conventional cell. Valleys with a barrier of under 15 meV between them count as one. Where two bands cross, the interpolation can make the crossing look like a valley.", "The sums count the calculated bands' states within 1.2 eV of the band edges, with BoltzTraP2's limit on the Fermi function's argument (fd._FD_XMAX) set to 60. For the second set, our script finds the mean squared velocity at each energy in bins of 0.005 meV, on up to eight randomly shifted k-meshes.", "BoltzTraP2 interpolated the bands from 914 k-points that symmetry leaves distinct, and misses further points near the edges by about 1 meV. The crystal's lattice planes lie up to 10.7 Å apart, so each k-point near a band edge was put on a line of 16 across the zone, at right angles to those planes. As a check, the sums were repeated with lines of half as many, and with a Fourier series that is smoother from one line to the next, each time with other random shifts. That changes the given tables of Seebeck coefficients and conductivities by 1% or less, with a coefficient's size taken as at least 86 μV/K and at most 500.", "The highest power factor is sought among the dopings of 10¹⁷ to 10²¹ per cm³ that give the coefficient the carriers' own sign, and leave the Fermi level within 0.5 eV of the gap. At 900 K it is still rising at one of those limits."]}, "run_times": {"this_property": ["r²SCAN+SOC single point with band energies, 6 runs (24 atoms, 32 k-points): from 29 s (bands at 27 k-points) to 3.2 min (bands at 212 k-points) on 16 vCPUs, summing to 14 min.", "BoltzTraP2, band interpolation and Boltzmann transport, 3 runs (24 atoms, 30 bands): from 34 s to 37 s (both of those: 914 irreducible k-points) on 4 vCPUs (AMD EPYC), summing to 1.8 min.", "BoltzTraP2, band interpolation and search for valleys (24 atoms, 30 bands, 284 irreducible k-points): 4 s on 4 vCPUs (AMD EPYC).", "Together these used 3.8 vCPU-hours."]}}